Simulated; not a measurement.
{"formula": "FeNiAs", "space_group": "Pm", "property": "Raman spectrum", "method": {"name": "harmonic modes at Γ, from force constants by displacements in r²SCAN", "program": "The DFT code, with our own scripts for the modes and their symmetries", "known_error": "In our tests on 8 metals, half of 23 measured Raman lines were met within 2.1%, but three were 13 to 15% off."}, "notes": ["Only a few kinds of bond are examined in naming a mode's motion, so it may also stretch others.", "The lines' areas aren't calculated.", "Scattering by magnons is left out.", "The k-points can move a metal's low modes far: in our tests a denser mesh raised one by half in one metal, and made a large imaginary one real in another.", "Wavevectors q are in the reciprocal axes of the conventional cell.", "The remaining notes are on the crystal's structure and ground state.", "r²SCAN puts the magnetic metals Cr, Fe and Co too low in energy beside many of their compounds, so one that has been made can seem unstable, most of all where that element is among its competing phases.", "r²SCAN can give a metal moments that are too large, or that the real one lacks, and can choose the wrong order."], "caution": "Some of these results are doubtful; see the notes after them.", "values": {"lines_allowed_by_symmetry": 24, "strongest_line_cm-1": null, "strongest_line_percent_of_area": null, "strongest_line_efficiency_1e-9_per_cm_per_sr": null, "total_efficiency_1e-9_per_cm_per_sr": null, "lines": [{"frequency_cm-1": 98, "symmetry": "A′", "kinetic_energy_and_motion": "Fe 80%"}, {"frequency_cm-1": 109, "symmetry": "A′", "kinetic_energy_and_motion": "Fe 86%"}, {"frequency_cm-1": 111, "symmetry": "A″", "kinetic_energy_and_motion": "As 48%, Ni 42%"}, {"frequency_cm-1": 125, "symmetry": "A′", "kinetic_energy_and_motion": "Fe 52%, As 24%, Ni 24%"}, {"frequency_cm-1": 137, "symmetry": "A′", "kinetic_energy_and_motion": "Ni 43%, As 42%"}, {"frequency_cm-1": 137, "symmetry": "A″", "kinetic_energy_and_motion": "Ni 66%, As 26%"}, {"frequency_cm-1": 139, "symmetry": "A″", "kinetic_energy_and_motion": "Ni 56%, As 30%"}, {"frequency_cm-1": 143, "symmetry": "A′", "kinetic_energy_and_motion": "Fe 43%, Ni 34%, As 23%"}, {"frequency_cm-1": 149, "symmetry": "A″", "kinetic_energy_and_motion": "Ni 69%, As 20%"}, {"frequency_cm-1": 158, "symmetry": "A′", "kinetic_energy_and_motion": "Fe 53%, Ni 24%, As 23%"}, {"frequency_cm-1": 164, "symmetry": "A′", "kinetic_energy_and_motion": "Fe 93%"}, {"frequency_cm-1": 167, "symmetry": "A′", "kinetic_energy_and_motion": "Fe 48%, Ni 28%, As 24%"}, {"frequency_cm-1": 169, "symmetry": "A″", "kinetic_energy_and_motion": "Fe 84%"}, {"frequency_cm-1": 174, "symmetry": "A″", "kinetic_energy_and_motion": "Fe 84%"}, {"frequency_cm-1": 196, "symmetry": "A′", "kinetic_energy_and_motion": "Ni 87%"}, {"frequency_cm-1": 224, "symmetry": "A″", "kinetic_energy_and_motion": "Fe 56%, As 44%"}, {"frequency_cm-1": 233, "symmetry": "A′", "kinetic_energy_and_motion": "As 73%, Fe 25%"}, {"frequency_cm-1": 240, "symmetry": "A′", "kinetic_energy_and_motion": "As 74%, Fe 23%"}, {"frequency_cm-1": 253, "symmetry": "A′", "kinetic_energy_and_motion": "Ni 89%; stretches Ni–As"}, {"frequency_cm-1": 260, "symmetry": "A′", "kinetic_energy_and_motion": "As 53%, Ni 45%; stretches Ni–As"}, {"frequency_cm-1": 271, "symmetry": "A′", "kinetic_energy_and_motion": "As 53%, Ni 45%; stretches Ni–As"}, {"frequency_cm-1": 276, "symmetry": "A″", "kinetic_energy_and_motion": "As 65%, Ni 33%; stretches Ni–As"}, {"frequency_cm-1": 283, "symmetry": "A′", "kinetic_energy_and_motion": "As 54%, Ni 45%; stretches Ni–As"}, {"frequency_cm-1": 291, "symmetry": "A′", "kinetic_energy_and_motion": "Ni 51%, As 49%; stretches Ni–As"}], "optical_modes_by_where_symmetry_allows_them": {"Raman and infrared": "16A′ + 8A″"}}, "structure": {"cell": {"a": 5.995, "b": 3.665, "c": 6.039, "beta": 119.29}, "sites": [["Fe", "1a", 0, 0, 0], ["Fe", "1a", 0.1788, 0, 0.6258], ["Fe", "1a", 0.58, 0, 0.4178], ["Ni", "1b", 0.3412, 0.5, 0.0178], ["Ni", "1b", 0.582, 0.5, 0.7607], ["Ni", "1b", 0.8406, 0.5, 0.2664], ["As", "1a", 0.5954, 0, 0.0171], ["As", "1b", 0.2541, 0.5, 0.347], ["As", "1b", 0.9206, 0.5, 0.6806]], "relaxed_in": "r²SCAN", "starting_structure": "a calculated one from the Open Quantum Materials Database"}, "ground_state": {"method": "r²SCAN", "program": "dft", "energy_above_hull_meV_per_atom": 73, "magnetic_order": "antiferromagnetic"}, "notes_on_the_results": {"notes": ["In r²SCAN the crystal has no gap, so any laser would be in resonance.", "Its harmonic spectrum, by frozen waves, has a mode of 21i cm⁻¹ at q = (0, 1/2, 0), so the crystal may distort at 0 K, and all of this is for the undistorted structure. r²SCAN can invent an imaginary mode in a magnetic metal: in our test it gave a stable ferromagnet (hcp Co) a large one, in two programs.", "The remaining notes are on the crystal's structure and ground state.", "The crystal's relaxation began in space group P-62m with 9 atoms in the primitive cell, and didn't keep that symmetry.", "A non-collinear magnetic order, of which none was calculated, is likely to be lower."]}, "run_times": {"this_property": ["r²SCAN finite-difference Γ-point phonons with their ground state (18 atoms, 392 k-points, spin-polarised): 3.8 h on 16 vCPUs (AMD EPYC)."]}}